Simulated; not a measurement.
{"formula": "Gd(C2O4)Cl·3H2O", "space_group": "P2_1/c", "property": "electric field gradients and quadrupole couplings", "method": {"name": "r²SCAN+rVV10", "program": "dft", "known_error": "In our tests on 74 crystals, none a known magnet or with a U, 83 quadrupole couplings lay typically 10% from the measured ones, but small ones can be far off, and in four salts with nearly degenerate d orbitals Fe's Mössbauer splittings were mostly 1.6 to 3 times too large."}, "notes": ["The gradients are for atoms at rest. Vzz is the tensor's principal value of largest size. A coupling is the size of eQVzz/h, for the isotope's tabulated quadrupole moment Q (Stone, IAEA, INDC(NDS)-0833, 2021). A site's number counts its element's sites in the structure's order.", "Spin–orbit coupling is left out, which can move the gradients at and beside Gd. In our tests it moved some heavy elements' by next to nothing, and Bi's in Bi₂Se₃ by over half.", "The gradient at Gd is less sure than the known error says: in our tests on three metals, Gd's was 0.4 to 1.6 times the measured one.", "The gradients are those of the magnetic state, whose order, uneven filling of the orbitals or slight distortion can give a site a gradient or an asymmetry that the structure's symmetry forbids. Where it makes a site's atoms differ, the largest is given. An NQR line leaves out the hyperfine field of that order, which would split it.", "Our tests had no ²H. Where water or a CH₃, NH₃ or NH₄ group turns, a measured coupling is an average, and can be far smaller.", "The remaining notes are on the crystal's structure and ground state.", "The gap in r²SCAN+rVV10 is typically 20 to 30% too narrow, by our tests.", "r²SCAN+rVV10 can choose the wrong magnetic order, or give one to a crystal that really has none."], "caution": "Some of these results are doubtful; see the notes after them.", "structure": {"cell": {"a": 5.807, "b": 15.25, "c": 8.805, "beta": 114.96}, "sites": [["Gd", "4e", 0.193, 0.1072, 0.1726], ["H", "4e", 0.0412, 0.6139, 0.7016], ["H", "4e", 0.1141, 0.6307, 0.1141], ["H", "4e", 0.1607, 0.1646, 0.5013], ["H", "4e", 0.1882, 0.179, 0.8398], ["H", "4e", 0.2354, 0.7343, 0.3542], ["H", "4e", 0.2477, 0.7248, 0.5319], ["C", "4e", 0.3907, 0.5314, 0.4514], ["C", "4e", 0.4081, 0.5391, 0.964], ["O", "4e", 0.0595, 0.1332, 0.3976], ["O", "4e", 0.0799, 0.152, 0.8863], ["O", "4e", 0.1315, 0.721, 0.4134], ["O", "4e", 0.1973, 0.5256, 0.4811], ["O", "4e", 0.2416, 0.5306, 0.8159], ["O", "4e", 0.4195, 0.5825, 0.3506], ["O", "4e", 0.4381, 0.6039, 0.0567], ["Cl", "4e", 0.4386, 0.2267, 0.7244]], "relaxed_in": "r²SCAN+rVV10", "starting_structure": "a calculated one from the Materials Project"}, "values": {"sites": {"Gd": {"Vzz_1e21_V_per_m2": 11.0, "asymmetry": 0.9, "isotope": "155Gd", "quadrupole_coupling_size_MHz": 338, "highest_NQR_line_MHz": 191}, "H1": {"Vzz_1e21_V_per_m2": 3.18, "asymmetry": 0.15, "isotope": "2H", "quadrupole_coupling_size_MHz": 0.22, "highest_NQR_line_MHz": 0.173}, "H2": {"Vzz_1e21_V_per_m2": 3.97, "asymmetry": 0.1, "isotope": "2H", "quadrupole_coupling_size_MHz": 0.274, "highest_NQR_line_MHz": 0.213}, "H3": {"Vzz_1e21_V_per_m2": 3.65, "asymmetry": 0.13, "isotope": "2H", "quadrupole_coupling_size_MHz": 0.252, "highest_NQR_line_MHz": 0.198}, "H4": {"Vzz_1e21_V_per_m2": 3.77, "asymmetry": 0.12, "isotope": "2H", "quadrupole_coupling_size_MHz": 0.261, "highest_NQR_line_MHz": 0.203}, "H5": {"Vzz_1e21_V_per_m2": 3.92, "asymmetry": 0.12, "isotope": "2H", "quadrupole_coupling_size_MHz": 0.271, "highest_NQR_line_MHz": 0.211}, "H6": {"Vzz_1e21_V_per_m2": 3.69, "asymmetry": 0.12, "isotope": "2H", "quadrupole_coupling_size_MHz": 0.255, "highest_NQR_line_MHz": 0.199}, "C1": {"Vzz_1e21_V_per_m2": 3.72, "asymmetry": 0.32}, "C2": {"Vzz_1e21_V_per_m2": 3.72, "asymmetry": 0.29}, "O1": {"Vzz_1e21_V_per_m2": -14.9, "asymmetry": 0.7, "isotope": "17O", "quadrupole_coupling_size_MHz": 9.25, "highest_NQR_line_MHz": 2.57}, "O2": {"Vzz_1e21_V_per_m2": -14.3, "asymmetry": 0.72, "isotope": "17O", "quadrupole_coupling_size_MHz": 8.82, "highest_NQR_line_MHz": 2.45}, "O3": {"Vzz_1e21_V_per_m2": -14.6, "asymmetry": 0.7, "isotope": "17O", "quadrupole_coupling_size_MHz": 9.04, "highest_NQR_line_MHz": 2.51}, "O4": {"Vzz_1e21_V_per_m2": -10.4, "asymmetry": 0.8, "isotope": "17O", "quadrupole_coupling_size_MHz": 6.44, "highest_NQR_line_MHz": 1.76}, "O5": {"Vzz_1e21_V_per_m2": -10.9, "asymmetry": 0.75, "isotope": "17O", "quadrupole_coupling_size_MHz": 6.76, "highest_NQR_line_MHz": 1.86}, "O6": {"Vzz_1e21_V_per_m2": -12.8, "asymmetry": 0.4, "isotope": "17O", "quadrupole_coupling_size_MHz": 7.95, "highest_NQR_line_MHz": 2.32}, "O7": {"Vzz_1e21_V_per_m2": -12.4, "asymmetry": 0.44, "isotope": "17O", "quadrupole_coupling_size_MHz": 7.65, "highest_NQR_line_MHz": 2.22}, "Cl": {"Vzz_1e21_V_per_m2": 0.88, "asymmetry": 0.95, "Vzz_axis": "at 48° to the line to its nearest atom, an H", "isotope": "35Cl", "quadrupole_coupling_size_MHz": 1.74, "highest_NQR_line_MHz": 0.993}}}, "ground_state": {"method": "r²SCAN+rVV10", "program": "dft", "energy_above_hull_meV_per_atom": 17, "magnetic_order": "ferromagnetic", "kind_of_order_is_decided_in_this_method": false}, "notes_on_the_results": {"notes": ["By Löwdin's projections, Cl's p orbital along the axis of Vzz holds 1.84 electrons, and the two across it 1.86 each on average. These counts move charge from anions to cations, so they compare only between sites with like neighbours, and to about 0.03 electron. In our tests an imbalance of under 0.2 electron followed the gradient poorly.", "Where the asymmetry is near 1, Vzz's sign and axis say little.", "The remaining notes are on the crystal's structure and ground state.", "The magnetic order is undecided, since the lowest states are too close to rank with confidence."]}, "run_times": {"this_property": ["r²SCAN+rVV10 single point with electric field gradients (68 atoms, 60 k-points, spin-polarised): 2.3 min on 16 vCPUs (AMD EPYC).", "r²SCAN+rVV10 single point (68 atoms, 60 k-points, spin-polarised): 3.3 min on 16 vCPUs (AMD EPYC).", "Together these used 90 vCPU-minutes."]}}